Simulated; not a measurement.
{"formula": "Hf2Pt", "space_group": "Fd-3m", "property": "relaxed structure and formation energy", "method": {"name": "r²SCAN", "program": "our DFT code", "known_error": "On alloys and other crystals with few anions or none in our tests, it missed measured formation enthalpies by 0.05 eV per atom and volumes by 1.5% on average. Its competing phases and elements may have used any of our builds. Put on one zero, their energies agreed within 0.13 meV per atom in nine of ten, but about one magnetic run in fifty ended in another state."}, "notes": ["A learned potential took the relaxation's first steps, and DFT finished it. No distortion of lower symmetry was looked for, except any that an order of spins or orbitals brings, so the crystal may be unstable against one.", "The values with spin–orbit coupling rest on a further run, with no atom moved. All the others leave it out. In our tests on six compounds, our DFT code and VASP differed by 0.01 eV per atom on average in the coupling's effect on the formation energy.", "The hull is built from a list of measured and predicted phases of these elements, in the same method. Most of those were relaxed by a learned potential and then loosely by DFT, which in a few left the potential's cell as it was.", "In our tests the cohesive energies of 22 transition metals missed by 0.4 eV per atom on average, and a compound carries its elements' errors in proportion.", "A label such as Hf1 counts that element's sites, in the structure's order.", "The formation energy is relative to hcp Hf and fcc Pt.", "Its band edges weren't searched for again with spin–orbit coupling, so its gap with that may be too wide. Its two gaps alone don't show whether spin–orbit coupling has inverted the bands.", "In an intermetallic compound, boride, carbide or silicide of a transition metal, the gap in r²SCAN can be too wide as well as too narrow."], "caution": "Some of these results are doubtful; see the notes after them.", "structure": {"origin_choice": 2, "cell": {"a": 12.448}, "sites": [["Hf", "16c", 0, 0, 0], ["Hf", "48f", 0.4385, 0.125, 0.125], ["Pt", "32e", 0.2232, 0.2232, 0.2232]], "relaxed_in": "r²SCAN", "before_relaxation": {"source": "a calculated one from the Materials Cloud three-dimensional crystals database, as copied in the data set Massive Atomic Diversity", "space_group": "Fd-3m", "origin_choice": 2, "cell": {"a": 12.341}, "sites": [["Hf", "16c", 0, 0, 0], ["Hf", "48f", 0.4385, 0.125, 0.125], ["Pt", "32e", 0.2223, 0.2223, 0.2223]]}}, "values": {"formation_energy_eV_per_atom": -0.846, "energy_above_hull_meV_per_atom": 0, "cohesive_energy_eV_per_atom": 6.98, "band_gap_eV": 0.07, "gap_is_direct": false, "least_direct_gap_eV": 0.27, "density_g_per_cm3": 15.21, "volume_Å3_per_atom": 20.09, "magnetic_order": "none", "formation_energy_with_spin_orbit_eV_per_atom": -0.859, "band_gap_with_spin_orbit_eV": 0.12, "least_direct_gap_with_spin_orbit_eV": 0.27, "dimensions_of_bonding": 3, "is_polar": false, "nearest_neighbours_Å": {"Hf–Pt": 2.71}, "neighbours": {"Hf1": "6 Pt at 2.82 Å and 6 Hf at 3.22 Å [distorted icosahedron]", "Hf2": "4 Pt (2 at 2.71 and 2 at 3.19 Å, the nearest two 162° apart) and 10 Hf (2 at 3.22, 4 at 3.28 and 4 at 3.31 Å)", "Pt": "9 Hf (3 at 2.71, 3 at 2.82 and 3 at 3.19 Å) and 3 Pt at 3.46 Å [distorted icosahedron]"}, "lowest_mixture_of_other_formulas": [{"formula": "Hf3Pt", "space_group": "I-42m", "share_of_atoms": 0.667, "formation_energy_eV_per_atom": -0.614, "structure_is_from": "OQMD"}, {"formula": "HfPt", "space_group": "Cmcm", "share_of_atoms": 0.333, "formation_energy_eV_per_atom": -1.221, "structure_is_from": "the Materials Project"}], "energy_above_that_mixture_meV_per_atom": -29}, "notes_on_the_results": {"notes": ["With a gap as narrow as this crystal's, r²SCAN can put the wrong valley lowest, as it does in Ge.", "Only estimates put some other structures of this formula higher, so one may still be lower. They rest partly on a stored DFT result in ABINIT's r²SCAN, shifted by a fit to the scale of our DFT code's r²SCAN, and partly on a structure that a learned potential relaxed, and DFT didn't. The nearest are in space groups I4/mmm and I4/mcm, and are estimated to lie about 35 and 40 meV per atom higher.", "The relaxed crystal is itself among the listed phases, one built by analogy with a form of Zr₂Pt.", "No lower state came from starting with parallel spins.", "The band gap is indirect, from X to L. The least direct gap lies at X."]}, "run_times": {"relaxation_and_ground_state": ["The learned potential PET-MAD, first guess at the structure, which DFT may not use (24 atoms): 12 s on 4 vCPUs (AMD EPYC).", "Our DFT code, r²SCAN single point, 6 runs (24 atoms): from 19 s (4×4×4 k-mesh, light settings) to 34 s (4×4×4 k-mesh, spin-polarised, light settings) on 4 vCPUs (AMD EPYC), summing to 2.9 min.", "Our DFT code, r²SCAN single point (24 atoms, 6×6×6 k-mesh): 22 s on 16 vCPUs (AMD EPYC).", "Our DFT code, r²SCAN relaxation, 2 runs (24 atoms): 9 s (5×5×5 k-mesh, 2 steps) and 18 s (4×4×4 k-mesh, 4 steps) on 16 vCPUs (AMD EPYC).", "Our DFT code, r²SCAN single point with band energies, 2 runs (24 atoms, 5×5×5 k-mesh): 17 s (bands at 23 k-points) and 21 s (bands at 32 k-points) on 16 vCPUs (AMD EPYC).", "Our DFT code, r²SCAN+SOC single point with band energies (24 atoms, 4×4×4 k-mesh, bands at 8 k-points): 51 s on 16 vCPUs (AMD EPYC).", "Together these used 49 vCPU-minutes."]}}